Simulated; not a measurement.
{"formula": "C44H22F4N4", "space_group": "P-1", "property": "Bader charges", "method": {"name": "r²SCAN+rVV10, with Bader's analysis of the density", "program": "our DFT code", "known_error": "In our tests on over 100 crystals, our DFT code's and VASP's mean charges of an element differed by 0.01 e in the median, and by about 0.3 e at most, in perchlorates, where our DFT code's match a calculation with all the electrons."}, "notes": ["Sites are numbered by element in the order of the structure's list, and are given only where an element's atoms differ by 0.05 e or more.", "A Bader charge is not an oxidation state: in a salt it's usually smaller, and in an alloy it also counts how the atoms share the space.", "Our own script averages the atoms' charges, and gives any maximum of the density on a bond between two like atoms of a non-metal or metalloid to those atoms."], "caution": "The crystal's structure or ground state is in some doubt; see the notes after the results.", "structure": {"cell": {"a": 6.861, "b": 9.3, "c": 11.736, "alpha": 84.2, "beta": 84.95, "gamma": 89.68}, "sites": [["C", "2i", 0.0622, 0.1257, 0.0385], ["C", "2i", 0.0264, 0.1852, 0.7219], ["C", "2i", 0.0188, 0.5846, 0.3923], ["C", "2i", 0.0381, 0.6694, 0.2847], ["C", "2i", 0.0631, 0.354, 0.5085], ["C", "2i", 0.0819, 0.4385, 0.4008], ["C", "2i", 0.1071, 0.1262, 0.6259], ["C", "2i", 0.1277, 0.208, 0.5174], ["C", "2i", 0.1226, 0.606, 0.1873], ["C", "2i", 0.1384, 0.903, 0.9536], ["C", "2i", 0.1982, 0.0308, -0.0067], ["C", "2i", 0.166, 0.3778, 0.3016], ["C", "2i", 0.185, 0.465, 0.1955], ["C", "2i", 0.2115, 0.1501, 0.4168], ["C", "2i", 0.2299, 0.2317, 0.3128], ["C", "2i", 0.2831, 0.8004, 0.9027], ["C", "2i", 0.3804, 0.3874, 0.8212], ["C", "2i", 0.4172, 0.5618, 0.5947], ["C", "2i", 0.4362, 0.6414, 0.4906], ["C", "2i", 0.4613, 0.334, 0.7186], ["C", "2i", 0.4798, 0.415, 0.6113], ["C", "2i", 0.4764, 0.8112, 0.2631], ["H", "2i", 0.01, 0.1205, 0.8044], ["H", "2i", 0.1119, 0.2255, 0.0669], ["H", "2i", 0.1565, 0.0148, 0.6327], ["H", "2i", 0.1372, 0.6713, 0.1051], ["H", "2i", 0.2615, 0.039, 0.4232], ["H", "2i", 0.252, 0.421, 0.1194], ["H", "2i", 0.3528, 0.0567, -0.0118], ["H", "2i", 0.2138, 0.6983, 0.891], ["H", "2i", 0.2946, 0.1845, 0.2377], ["H", "2i", 0.403, 0.7763, 0.9572], ["H", "2i", 0.3497, 0.8471, 0.8192], ["N", "2i", 0.3167, 0.4209, 0.9094], ["N", "2i", 0.4272, 0.9292, 0.2408], ["F", "2i", 0.3355, 0.6236, 0.6842], ["F", "2i", 0.3718, 0.7769, 0.4842]], "relaxed_in": "r²SCAN+rVV10", "starting_structure": "a measured one from the Crystallography Open Database"}, "values": {"mean_charges_e": {"C": 0.14, "H": 0.06, "N": -1.22, "F": -0.67}, "charges_of_unlike_sites_e": {"C1": -0.06, "C2": -0.03, "C3": -0.03, "C4": -0.01, "C5": -0.02, "C6": -0.02, "C7": -0.03, "C8": -0.02, "C9": -0.03, "C10": -0.03, "C11": -0.05, "C12": -0.02, "C13": -0.03, "C14": -0.03, "C15": -0.03, "C16": -0.02, "C17": 0.98, "C18": 0.65, "C19": 0.64, "C20": 0.22, "C21": 0.09, "C22": 0.97, "H1": 0.1, "H2": 0.04, "H3": 0.07, "H4": 0.08, "H5": 0.08, "H6": 0.1, "H7": 0.04, "H8": 0.04, "H9": 0.09, "H10": 0.02, "H11": 0.04}, "mean_basin_volumes_Å3": {"C": 9.7, "H": 6.7, "N": 22.3, "F": 14.9}}, "ground_state": {"method": "r²SCAN+rVV10", "program": "our DFT code", "energy_above_hull_meV_per_atom": 310, "magnetic_order": "none"}, "notes_on_the_results": {"notes": ["The basins leave out 2% of the cell, where the density is under 0.001 electrons per bohr³.", "The remaining notes are on the crystal's structure and ground state.", "The crystal's relaxation moved far from the starting structure.", "Its volume ends 6% smaller than in the measured structure from which it began. The calculation leaves out thermal and zero-point expansion.", "In our tests on crystals of molecules, so narrow a gap in r²SCAN+rVV10 was typically 25 to 40% narrower than HSE06's, which may itself be too narrow."]}, "run_times": {"this_property": ["Our DFT code, r²SCAN+rVV10 single point with Bader charges (74 atoms, 60 k-points): 73 s on 16 vCPUs (Intel Xeon)."]}}